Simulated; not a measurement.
{"fragment": "H2", "formula": "H2", "covered_by": "I*, 7 in the cell, or 6.8 a nm²", "face": "Ir(111)", "about": "Part of a network of reactions for the thermal atomic layer deposition of Ir on itself. The slab was cut from the crystal at rev-vdW-DF2's lattice (a = 3.859 Å), and is 11.1 Å thick, with its lowest 67% of atoms held. In rev-vdW-DF2's tests of this slab with Cl, CO and an adatom, a finer k-mesh than the energies' moved an energy of adsorption by up to 0.02 eV (1.0%), a wider cell (where the site was the same) by 0.05 eV (2.3%), and more held layers by 0.06 eV (2.9%), where the percentages are of those energies' mean size.", "method": "Plane-wave PAW DFT in our DFT code. rev-vdW-DF2 made the structures and vibrations, from starts that learned potentials proposed, and r²SCAN+rVV10, optB88-vdW and RPBE are single points on those structures. optB88-vdW is close kin to rev-vdW-DF2, so their agreement shows little. RPBE has no dispersion, so it binds large fragments too weakly, to the slab and to each other. A star marks what is adsorbed. Energies are electronic, with no zero-point energy unless they say so. PET-MAD ran with D3 dispersion. The slab is Ir96, with its lowest 64 atoms held, in a cell of 1.03 nm² by 30 Å, with a dipole correction. Its k-mesh is 2×2 shifted for structures and 3×3 shifted for energies, which are extrapolated from a Gaussian smearing of 0.2 eV. Each energy had a search for lower electronic states. rev-vdW-DF2's also tested for a magnet, and the other methods have spin only where it found one. In a bond or a structure the slab's atoms are marked (s) and the layer's (l), and z is from the slab's highest atom under the layer alone. Atoms count as bonded within 1.22 times the sum of their covalent radii plus 0.1 Å, and hollows of different stacking aren't told apart. Wavenumbers are with the slab held still, so by the reduced mass the stretch of a bond to one of its atoms is too low, by up to about half where that atom is much the lighter. The layer is held still too, so the stretch of a heavy atom's bond to one of its light atoms can be several times too low. The layer's copies are spectators, and whatever the equation names is added to them. Every structure has that same count, which stay whole on the slab but are arranged anew, and its energy is taken against the layer alone, as its own search arranged it, which needn't be the lowest way. What is added can squeeze the spectators into the rest of a small cell, which can cost more than on a wide face at this coverage. Only a metal atom that is added, bare or in a complex, may bond to spectators, and not if one of its ligands is their like. Any other bond to one counts as another species, and so as another step. Whether such a layer would form, or last at a process's temperature, isn't tested here.", "the_layer_alone_in_rev-vdW-DF2": {"copies_by_their_bonds": {"I to 3 Ir": 4, "I to 1 Ir": 2, "I to 2 Ir": 1}}, "known_errors": ["Against 9 binding energies of H, O and small molecules on Ru, Rh and Ir, derived from measurements, the mean absolute error was 0.33 eV (29% of the mean size) in rev-vdW-DF2, 0.49 (43%) in r²SCAN+rVV10, 0.33 (29%) in optB88-vdW and 0.29 (25%) in RPBE. In rev-vdW-DF2, all of them were too strong. RPBE's error is mostly that of NH₃ and two alkanes, which it binds too weakly or not at all. In rev-vdW-DF2, 7 differences between them of over 0.2 eV (0.61 on average) were 25% off, and 100% had the right sign. So rev-vdW-DF2 missed our pass mark (0.2 eV and 25%, with differences under 50% off and 85% right in sign). Trends between faces are barely tested. No measured case had a halogen, a precursor or a large ligand, or was on Mo or a compound.", "That check is of clean faces. Among spectators only two values were checked, water's binding among O on Ru and CO's barrier to burning among O on Rh (with 0.44 of a layer, against the measured 0.5), and the mean absolute error was 0.18 eV (20% of the mean size) in rev-vdW-DF2, 0.33 (37%) in r²SCAN+rVV10, 0.18 (21%) in optB88-vdW and 0.27 (30%) in RPBE. These are too few for a pass.", "A lower arrangement may exist. A fragment that is no step's reactant has seldom had such a start.", "Of 161 random states and tops on covered faces, a search twice as long from another seed found one lower by over 0.1 eV for 29 (18%), by 1.12 eV at most, and only a higher one for 25. It found one for 1 of the 2 that had none.", "In 14 random cases with no spin in the narrower cells, VASP's r²SCAN+rVV10 gave the saddles' heights over their two ends within 0.008 eV of this program's on average (1.0% of their mean size), and 0.04 eV at worst."], "search": "The learned potential PET-MAD relaxed 56 starts, and then 32 changes to the lowest. The starts brought the free molecule down onto the layer or into a hole in it, or took its poses from the clean face, so a lower form may lie behind a barrier. Some were set aside, as it left the surface (5 starts). Another learned potential relaxed the lowest again. DFT relaxed 5 of the proposed structures.", "reaction": "H2(g) → H2*", "its_energy_eV": {"covered": {"rev-vdW-DF2": -0.05, "r²SCAN+rVV10": -0.05, "optB88-vdW": -0.07, "RPBE": 0.02, "range": "0.09 eV, of values near zero (0.02 eV without RPBE)", "signs": "too near zero to tell"}, "clean": {"rev-vdW-DF2": -0.05, "r²SCAN+rVV10": -0.06, "optB88-vdW": -0.06, "RPBE": 0.02}}, "rise_from_the_clean_face_eV": {"rev-vdW-DF2": -0.01, "r²SCAN+rVV10": 0.01, "optB88-vdW": -0.01, "RPBE": -0.01, "range": "0.02 eV, of values near zero (0.02 eV without RPBE)", "signs": "too near zero to tell"}, "entrance": {"about": "A rough estimate of what it costs to get through the layer. PET-MAD pressed the molecule through the layer onto the slab and lifted it off in several ways, and DFT relaxed only the highest point of the lowest one or two, with the height of its centre held and springs that keep its bonds from stretching far, which can raise it. A point whose layer then moved by over 0.8 Å is passed over, so the easiest way in may be lower. It lay 3.0 Å from the slab. That is no saddle, it includes any rearranging of the layer, and the factor has no entropy.", "above_the_free_molecule_eV": {"rev-vdW-DF2": 0.69, "r²SCAN+rVV10": 0.75, "optB88-vdW": 0.64, "RPBE": 0.86, "range": "0.22 eV, 30% of their mean size (0.11 eV without RPBE)", "signs": "agree"}, "°C": [200, 300, 400], "log10_Boltzmann_factor": {"rev-vdW-DF2": [-7.4, -6.1, -5.2], "r²SCAN+rVV10": [-8.0, -6.6, -5.6], "optB88-vdW": [-6.9, -5.7, -4.8], "RPBE": [-9.2, -7.6, -6.4], "range": [2.3, 1.9, 1.6], "range_without_RPBE": [1.1, 0.9, 0.8]}}, "in_rev-vdW-DF2": {"bonded": "it lies clear of the slab", "bonded_on_the_clean_face": "no bond to the slab", "bonds_to_the_slab_Å": "none, and the nearest contact is 4.66 Å", "own_bonds_Å": {"H1–H2": 0.75}, "bader_charge_e": -0.01, "bader_charges_e": {"H1": 0.0, "H2": -0.01}, "work_function_eV": {"the_layer_alone": 4.69, "with_it": 4.66}, "wavenumbers_cm-1": "61 107 114 132 141 4276", "to_the_nearest_spectators_Å": ["H2–I(l) 3.51", "H2–I(l) 3.54", "H2–I(l) 3.92"], "structure_Å": "H1 0.00 0.00 5.10; H2 0.09 0.01 4.36; I(l) 2.66 0.89 2.13; I(l) -2.60 -0.51 2.10; I(l) 1.33 -2.96 2.12"}, "doubts": ["Some of these results are doubtful; see the notes after them."], "notes_on_the_results": {"doubts": ["In rev-vdW-DF2 1 of 5 starts of H2* didn't stay as they were. The lowest of those became 2 H*, 0.07 eV below the given state, which may be short-lived."]}, "run_times": ["a search for a fragment's layers with the learned potential PET-MAD (106 atoms): 1,643 s on 16 vCPUs (AMD EPYC).", "anneals by molecular dynamics, and relaxations with a learned potential, and not DFT (103 atoms): 100 s on one shared H100.", "relaxations with a learned potential, and not DFT, 2 runs (103 to 105 atoms): 1 s each on one shared H100.", "rev-vdW-DF2 relaxation of a slab in our DFT code, 9 runs (103 to 105 atoms): 130 to 539 s each on 16 vCPUs (AMD EPYC, Intel Xeon).", "rev-vdW-DF2 single point on a slab in our DFT code, with a search for lower electronic states, 6 runs (103 to 105 atoms): 61 to 1,056 s each on 16 vCPUs (AMD EPYC, Intel Xeon).", "a search for a fragment's poses with the learned potential PET-MAD (98 atoms): 132 s on 16 vCPUs (AMD EPYC).", "a search for a fragment's poses among spectators with the learned potential PET-MAD (105 atoms): 613 s on 16 vCPUs (AMD EPYC).", "r²SCAN+rVV10 single point on a slab in our DFT code, with a search for lower electronic states, 4 runs (103 to 105 atoms): 292 to 888 s each on 16 vCPUs (AMD EPYC, Intel Xeon).", "optB88-vdW single point on a slab in our DFT code, with a search for lower electronic states, 4 runs (103 to 105 atoms): 97 to 181 s each on 16 vCPUs (AMD EPYC, Intel Xeon).", "RPBE single point on a slab in our DFT code, with a search for lower electronic states, 4 runs (103 to 105 atoms): 65 to 80 s each on 16 vCPUs (AMD EPYC).", "rev-vdW-DF2 force constants of an adsorbate by finite differences in our DFT code (105 atoms): 365 s on 16 vCPUs (AMD EPYC).", "rev-vdW-DF2 relaxation with a molecule's height held in our DFT code, with the learned potential PET-MAD choosing the steps, 2 runs (105 atoms): 235 to 380 s each on 16 vCPUs (Intel Xeon)."]}